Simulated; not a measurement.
{"fragment": "CH2NH", "formula": "CH3N", "face": "PtSi(011)", "about": "Part of a network of reactions for the thermal atomic layer deposition of PtSi on itself. The slab was cut from the crystal at rev-vdW-DF2's lattice (a = 5.657, b = 3.626, c = 5.967 Å), and is 8.2 Å thick, with its lowest 50% of atoms held and Si outermost. In rev-vdW-DF2 it had the lowest surface energy of 37 endings of 9 low-index faces that aren't polar, each in its smallest cell, at chemical potentials midway between those of the film's equilibria with its two neighbouring solids. In rev-vdW-DF2's tests of this slab with Cl, CO and an adatom, a finer k-mesh than the energies' moved an energy of adsorption by up to 0.02 eV (1.4%), and more held layers by 0.11 eV (9.7%), where the percentages are of those energies' mean size.", "method": "Plane-wave PAW DFT. rev-vdW-DF2 made the structures and vibrations, from starts that learned potentials proposed, and r²SCAN+rVV10, optB88-vdW and RPBE are single points on those structures. optB88-vdW is close kin to rev-vdW-DF2, so their agreement shows little, and RPBE has no dispersion, so it binds large fragments too weakly. A star marks what is adsorbed. Each fragment is alone in its cell on a clean face, where a film that grows is crowded and rough. Energies are electronic, with no zero-point energy unless they say so. The slab is Pt48Si48, with its lowest 48 atoms held, in a cell of 1.58 nm² by 25 Å, with a dipole correction. Its k-mesh is 2×2 shifted for structures and 2×2 shifted for energies, which are extrapolated from a Gaussian smearing of 0.2 eV. Each energy had a search for lower electronic states. rev-vdW-DF2's also tested for a magnet, and the other methods have spin only where it found one. Free molecules and solids were relaxed in rev-vdW-DF2 too, in cells and meshes of their own, and each method has one cutoff for them and the slab. Atoms count as bonded within 1.22 times the sum of their covalent radii plus 0.1 Å, and hollows of different stacking aren't told apart. Wavenumbers are with the slab held still, so by the reduced mass the stretch of a bond to one of its atoms is too low, by up to about half where that atom is much the lighter.", "search": "The learned potential PET-MAD relaxed 40 starts, which were made by docking it at random sites. It then tried 16 changes to the lowest. Another learned potential relaxed 96 more starts. DFT relaxed 2 of the proposed structures.", "known_errors": ["Against 9 binding energies of H, O and small molecules on Ru, Rh and Ir, derived from measurements, the mean absolute error was 0.33 eV (29% of the mean size) in rev-vdW-DF2, 0.49 (43%) in r²SCAN+rVV10, 0.33 (29%) in optB88-vdW and 0.29 (25%) in RPBE. In rev-vdW-DF2, all of them were too strong. RPBE's error is mostly that of NH₃ and two alkanes, which it binds too weakly or not at all. In rev-vdW-DF2, 7 differences between them of over 0.2 eV (0.61 on average) were 25% off, and 100% had the right sign. So rev-vdW-DF2 missed our pass mark (0.2 eV and 25%, with differences under 50% off and 85% right in sign). Trends between faces are barely tested. No measured case had a halogen, a precursor or a large ligand, or was on Mo or a compound.", "A random 75 early fragments were searched again, about three times as hard and from another seed. In rev-vdW-DF2 that found a state over 0.1 eV lower (3% of a mean formation energy) in 6 of them, by at most 0.8 eV. The larger ones among them had had about 50 to 65 starts on PET-MAD, where later ones have 112."], "adsorption_energy_eV": {"reaction": "CH2NH(g) → CH2NH*", "rev-vdW-DF2": -2.01, "r²SCAN+rVV10": -2.35, "optB88-vdW": -1.99, "RPBE": -1.48, "range": "0.87 eV, 44% of their mean size (0.36 eV without RPBE)", "signs": "agree"}, "formation_energy_eV": {"reaction": "CH4(g) + NH3(g) → CH2NH* + 2 H2(g)", "rev-vdW-DF2": 0.39, "r²SCAN+rVV10": 0.34, "optB88-vdW": 0.35, "RPBE": 0.98, "range": "0.64 eV, 124% of their mean size (0.05 eV without RPBE)", "signs": "agree"}, "desorption": {"about": "Whole, by detailed balance with an ideal gas, assuming that every collision sticks with no barrier, on 15 sites a nm². It may react sooner. The adsorbate's atoms vibrate harmonically on a rigid slab, with imaginary modes and those under 50 cm⁻¹ raised to that, which understates the entropy of what is loosely bound.", "°C": [200, 300, 400], "rev-vdW-DF2_zero_point_change_on_adsorbing_eV": 0.07, "free_energy_of_adsorption_at_10_Pa_eV": {"rev-vdW-DF2": [-0.71, -0.45, -0.19], "r²SCAN+rVV10": [-1.04, -0.78, -0.52], "optB88-vdW": [-0.69, -0.43, -0.17], "RPBE": [-0.17, 0.09, 0.35]}, "log10_rate_constant_per_s": {"rev-vdW-DF2": [-3.4, 0.2, 2.7], "r²SCAN+rVV10": [-6.9, -2.7, 0.2], "optB88-vdW": [-3.1, 0.4, 2.8], "RPBE": [2.4, 4.9, 6.7], "range": [9.3, 7.6, 6.5], "range_without_RPBE": [3.8, 3.1, 2.6]}}, "in_rev-vdW-DF2": {"bonded": "C to 1 Si; N to 1 Si", "bonds_to_the_slab_Å": {"C1–Si(s)": [1.97], "N4–Si(s)": [1.75]}, "own_bonds_Å": {"C1–H2": 1.1, "C1–H3": 1.1, "C1–N4": 1.49, "N4–H5": 1.02}, "bader_charge_e": -1.23, "bader_charges_e": {"C1": -0.27, "H2": 0.03, "H3": 0.03, "N4": -1.41, "H5": 0.38}, "work_function_eV": {"clean": 5.07, "with_it": 4.67}, "largest_move_of_a_slab_atom_Å": 0.24, "wavenumbers_cm-1": "117 138 267 317 502 617 720 938 1121 1171 1289 1405 2932 2988 3460", "poses_and_their_eV_above_it_on_the_structures_mesh": [["C to 1 Si; N to 1 Si", 0.0], ["N to 1 Si", 0.47]], "structure_Å": "C1 0.00 0.00 1.69; H2 0.17 -0.77 2.46; H3 -0.84 0.63 2.01; N4 1.23 0.81 1.52; H5 1.93 0.66 2.25; Si(s) -0.48 -0.85 -0.02; Si(s) 1.68 1.50 -0.03"}, "run_times": ["a search for a fragment's poses with the learned potential PET-MAD (101 atoms): 214 s on 16 vCPUs (AMD EPYC).", "relaxations with a learned potential, and not DFT (101 atoms): 17 s on one shared H100.", "rev-vdW-DF2 relaxation of a slab, 3 runs (96 to 101 atoms): 43 to 397 s each on 16 vCPUs (AMD EPYC, Intel Xeon).", "rev-vdW-DF2 single point on a slab, with a search for lower electronic states, 3 runs (96 to 101 atoms): 25 to 295 s each on 16 vCPUs (AMD EPYC).", "r²SCAN+rVV10 single point on a slab, with a search for lower electronic states, 2 runs (96 to 101 atoms): 137 to 601 s each on 16 vCPUs (AMD EPYC, Intel Xeon).", "optB88-vdW single point on a slab, with a search for lower electronic states, 2 runs (96 to 101 atoms): 42 to 92 s each on 16 vCPUs (AMD EPYC, Intel Xeon).", "RPBE single point on a slab, with a search for lower electronic states, 2 runs (96 to 101 atoms): 25 to 33 s each on 16 vCPUs (AMD EPYC).", "rev-vdW-DF2 force constants of an adsorbate by finite differences in the DFT code (101 atoms): 1,556 s on 16 vCPUs (Intel Xeon)."]}